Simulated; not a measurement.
{"formula": "C12H15N3S2", "space_group": "Cc", "property": "relaxed structure and formation energy", "method": {"name": "r²SCAN+rVV10", "program": "dft", "known_error": "On molecular and organic crystals with hydrogen in our tests, none with a Hubbard U, it put 14 formation energies 0.1 eV per atom below their measured enthalpies, and made volumes 5% too small, on average. Its competing phases and elements may have used any of our builds. Put on one zero, their energies agreed within 0.13 meV per atom in nine of ten, but about one magnetic run in fifty ended in another state."}, "notes": ["The hull is built from a list of measured and predicted phases of these elements, in the same method. Most of those were relaxed by a learned potential and then loosely by DFT, which in a few left the potential's cell as it was.", "The formation energy leaves out zero-point energy, which matters with so much hydrogen.", "The cohesive energy is relative to free atoms, and not to free molecules.", "An organic compound can lie far above the hull and still keep, since its bonds change only over high barriers.", "The groups are judged by their atoms' distances, and leave out bonds to metals.", "A label such as C1 counts that element's sites, in the structure's order.", "The formation energy is relative to graphite, H₂ molecules, N₂ molecules and orthorhombic S₈.", "Our list of phases has no other structure of this formula, so none was compared.", "In a crystal of molecules, the gap in r²SCAN+rVV10 was typically 35 to 45% narrower than by G₀W₀ in our tests."], "values": {"formation_energy_eV_per_atom": -0.034, "energy_above_hull_meV_per_atom": 192, "cohesive_energy_eV_per_atom": 4.66, "band_gap_eV": 3.15, "gap_is_direct": false, "least_direct_gap_eV": 3.16, "density_g_per_cm3": 1.44, "volume_Å3_per_atom": 9.56, "magnetic_order": "none", "covalent_groups_of_non_metals_per_formula_unit": {"C12H15N3S2": 1}, "dimensions_of_bonding": 0, "is_polar": true, "nearest_neighbours_Å": {"C–H": 1.08, "C–N": 1.31, "C–C": 1.41, "C–S": 1.71}, "neighbours": {"C1, C8, C10 and C12": "2 H at 1.10 Å (106 to 107° apart) and 2 C at 1.52 Å (C–C–C 112 to 114°)", "C2 and C5": "2 C at 1.41 Å (106° apart) and 1 S at 1.71 to 1.72 Å", "C3 and C6": "2 N at 1.35 to 1.38 Å and 1 C at 1.41 Å", "C4": "3 H at 1.09 Å and 1 C at 1.52 Å", "C7": "2 H at 1.09 Å (108° apart), 1 N at 1.46 Å and 1 C at 1.52 Å (N–C–C 113°)", "C9 and C11": "1 H at 1.08 Å, 1 N at 1.31 Å and 1 S at 1.73 to 1.74 Å (N–C–S 116 to 117°)", "H1, H2, H3, H4, H5, H6, H7, H8, H9, H10, H11, H12, H13, H14 and H15": "1 C at 1.08 to 1.10 Å", "N1": "3 C (1 at 1.37, 1 at 1.38 and 1 at 1.46 Å)", "N2 and N3": "2 C at 1.31 to 1.35 Å (108 to 109° apart)", "S1 and S2": "2 C at 1.71 to 1.74 Å (89° apart)"}, "lowest_mixture_of_other_formulas": [{"formula": "(NH4)2S", "space_group": "Fm-3m", "share_of_atoms": 0.473, "formation_energy_eV_per_atom": -0.377, "structure_is_from": "OQMD"}, {"formula": "C", "share_of_atoms": 0.352}, {"formula": "CH4", "space_group": "I-43m", "share_of_atoms": 0.117, "formation_energy_eV_per_atom": -0.258, "structure_is_from": "the Materials Project"}, {"formula": "(NH4)2S5", "space_group": "P2_1/c", "share_of_atoms": 0.059, "formation_energy_eV_per_atom": -0.3, "structure_is_from": "the Materials Project"}], "energy_above_that_mixture_meV_per_atom": 192}, "structure": {"cell": {"a": 11.293, "b": 11.776, "c": 9.676, "beta": 108.08}, "sites": [["C", "4a", 0, 0.0062, 0], ["C", "4a", 0.002, 0.4217, 0.4792], ["C", "4a", 0.0162, 0.3628, 0.6097], ["C", "4a", 0.051, 0.0904, 0.1234], ["C", "4a", 0.0919, 0.3766, 0.421], ["C", "4a", 0.1563, 0.2931, 0.5196], ["C", "4a", 0.1623, 0.2178, 0.7673], ["C", "4a", 0.2243, 0.2918, 0.8992], ["C", "4a", 0.2574, 0.2736, 0.3648], ["C", "4a", 0.3351, 0.3589, 0.8851], ["C", "4a", 0.3676, 0.0261, 0.1205], ["C", "4a", 0.3906, 0.437, 0.0145], ["H", "4a", 0.0739, 0.0516, 0.4919], ["H", "4a", 0.0863, 0.0475, 0.2286], ["H", "4a", 0.0881, 0.1668, 0.7864], ["H", "4a", 0.1274, 0.1403, 0.108], ["H", "4a", 0.1546, 0.3494, 0.918], ["H", "4a", 0.2301, 0.1601, 0.7459], ["H", "4a", 0.2546, 0.2357, 0.994], ["H", "4a", 0.3063, 0.4103, 0.7857], ["H", "4a", 0.3234, 0.2405, 0.3141], ["H", "4a", 0.297, 0.0123, 0.6591], ["H", "4a", 0.3182, 0.4949, 0.0264], ["H", "4a", 0.4066, 0.3002, 0.8728], ["H", "4a", 0.4199, 0.3864, 0.1147], ["H", "4a", 0.469, 0.448, 0.3962], ["H", "4a", 0.4788, 0.35, 0.6305], ["N", "4a", 0.1101, 0.2838, 0.635], ["N", "4a", 0.248, 0.2357, 0.4884], ["N", "4a", 0.4406, 0.109, 0.1883], ["S", "4a", 0.1532, 0.3799, 0.2795], ["S", "4a", 0.388, 0.0218, 0.4605]], "relaxed_in": "r²SCAN+rVV10", "before_relaxation": {"source": "a measured one from the Crystallography Open Database", "space_group": "Cc", "cell": {"a": 11.425, "b": 11.873, "c": 9.826, "beta": 107.62}, "sites": [["C", "4a", 0, 0.0056, 0], ["C", "4a", 0.0081, 0.4222, 0.4909], ["C", "4a", 0.0226, 0.3663, 0.6177], ["C", "4a", 0.0495, 0.0896, 0.1189], ["C", "4a", 0.0963, 0.374, 0.4308], ["C", "4a", 0.1584, 0.2936, 0.5281], ["C", "4a", 0.1642, 0.2202, 0.7732], ["C", "4a", 0.2268, 0.2936, 0.9027], ["C", "4a", 0.257, 0.2686, 0.373], ["C", "4a", 0.3366, 0.3598, 0.889], ["C", "4a", 0.3762, 0.0227, 0.1293], ["C", "4a", 0.3938, 0.4377, 0.0147], ["H", "4a", 0.0656, 0.0453, 0.4972], ["H", "4a", 0.0845, 0.0502, 0.2071], ["H", "4a", 0.0981, 0.1782, 0.7923], ["H", "4a", 0.1115, 0.1349, 0.098], ["H", "4a", 0.167, 0.3461, 0.9179], ["H", "4a", 0.2231, 0.1664, 0.7585], ["H", "4a", 0.2537, 0.2457, 0.9864], ["H", "4a", 0.3109, 0.4044, 0.8023], ["H", "4a", 0.3139, 0.2388, 0.3323], ["H", "4a", 0.3182, 0.01, 0.6659], ["H", "4a", 0.3311, 0.4888, 0.0258], ["H", "4a", 0.3986, 0.3072, 0.8795], ["H", "4a", 0.4216, 0.3927, 0.1009], ["H", "4a", 0.4742, 0.4543, 0.4098], ["H", "4a", 0.4839, 0.3629, 0.627], ["N", "4a", 0.115, 0.2859, 0.6442], ["N", "4a", 0.2487, 0.2338, 0.4962], ["N", "4a", 0.447, 0.1047, 0.1972], ["S", "4a", 0.1532, 0.3754, 0.2894], ["S", "4a", 0.3941, 0.0224, 0.4698]]}}, "measured": ["Measured at 296 K: a = 11.425 Å, b = 11.873 Å, c = 9.826 Å and β = 107.62° (Uzelac et al., The Journal of organic chemistry, 2018; COD 4033306). The relaxed volume is 3.7% smaller. In the measured cell, the relaxed fractional coordinates put every atom but H within 0.11 Å of its measured place, and every H within 0.27 Å. A measured place of H is often rough, above all where it was found with X-rays, which hardly see H and put it too near the atom that it is bonded to. One C atom's nearest C in the measured crystal lies at 1.38 Å, and in the relaxed one those two lie 1.41 Å apart. Either the calculation or the measurement may be at fault, since published coordinates are often much less sure than the cell."], "notes_on_the_results": {"notes": ["DFT reaches this structure both by itself and after a learned potential has taken the relaxation's first steps. No distortion of lower symmetry was looked for, except any that an order of spins or orbitals brings, so the crystal may be unstable against one.", "The strongest bonds, judged by their lengths, form separate C₁₂H₁₅N₃S₂ groups, and the shortest contact between those is H–H at 2.17 Å. Between atoms other than H it is N–S at 3.03 Å.", "No moments survive from a start with parallel spins.", "The band gap is indirect, from the zone-boundary point k = (0.5, 0.5, −0.5) to the zone-boundary point k = (0.5, 0.5, 0). The least direct gap lies at the zone-boundary point k = (0.5, 0.5, 0). Here k is in the reciprocal axes of the conventional cell."]}, "run_times": {"relaxation_and_ground_state": ["The learned potential PET-MAD, first guess at the structure, which DFT may not use (64 atoms): 60 s on 4 vCPUs (AMD EPYC).", "r²SCAN+rVV10 single point, 2 runs (64 atoms, 18 k-points, spin-polarised): 16 to 21 s each on 16 vCPUs (AMD EPYC).", "r²SCAN+rVV10 relaxation, 3 runs (64 atoms): from 22 s (12 k-points, 9 steps) to 96 s (18 k-points, 12 steps) on 16 vCPUs, summing to 2.5 min.", "r²SCAN+rVV10 single point with band energies, 3 runs (64 atoms, 18 k-points): from 23 s (bands at 15 k-points) to 34 s (bands at 59 k-points) on 16 vCPUs (AMD EPYC), summing to 91 s.", "Together these used 77 vCPU-minutes."]}}